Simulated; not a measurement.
{"defect": "Ge in place of Ga", "passivant": "H", "place": "2.3 Å into the β-Ga₂O₃ from interface 1, β-Ga₂O₃(-201) under amorphous Al₂O₃", "stack": "amorphous Al₂O₃ on β-Ga₂O₃(-201)", "series": ["H beside an impurity on one Ga site of β-Ga₂O₃ (at Ga49) in a stack of amorphous Al₂O₃ on β-Ga₂O₃(-201), by the impurity"], "model": "The clean cell has 270 atoms and is 10.6 × 10.6 Å in the plane. It repeats 14 Å of β-Ga₂O₃ and 11 Å of amorphous Al₂O₃, with no vacuum. The periodic stack has 14 Å of β-Ga₂O₃(-201), at its own lattice, and 11 Å of amorphous Al₂O₃, with two abrupt interfaces and no hydrogen. The glass was melted and quenched between the crystal's faces, with springs to keep the crystal whole, on the learned potential NEP89, and then annealed on the learned potential PET-MAD, while a restraint kept the layers from polarising along the normal. This one was chosen from 8 that r²SCAN relaxed, by their energies, gaps, built-in fields and odd coordinations. r²SCAN aged it by keeping whichever of 350 local disturbances lowered it, and relaxed its atoms and its period. It keeps a mean in-plane tension of 4 GPa, the interfaces' own included. It is one model of many possible local structures. The Al₂O₃ has partly ordered, following the crystal, with its O in five planes, so it is no true glass, though its band edges are taken as the glass's.", "method": "Plane-wave PAW DFT in our DFT code, with waves that fade out about a cutoff of 510 eV and end at 561, the one k-point (¼, ¼, ¼) and 0.01 eV of Gaussian smearing. The meta-GGA r²SCAN and the screened hybrid HSE06 each relaxed all the atoms, at a fixed lattice. The learned potential PET-MAD, which knows no charge, relaxed 46 starts of the bare defect and 78 with the passivant, and proposed their forms. Rough neutral single points, and then the relaxed states' orbitals, suggested which charges could be stable with the Fermi level between about 0.0 and 4.4 eV on HSE06's scale below. No charge past ±4 was tried, nor past ±2 in a cell that differs from the clean one only by an O atom or an added H. r²SCAN relaxed the likeliest forms, and any that were built by rule, with the charge +1 or 0 when bare and +2, +1 or 0 with the passivant. In each charge that the bare defect or the passivated one held, it also relaxed any new form among the lowest two that another learned potential found from those forms and 32 or more distortions. For the bare and the passivated defect that search had two rounds, whose starts and forms are counted together, repeats included. The second had more and other distortions, and handed up to twice as many forms to r²SCAN. HSE06 relaxed the lowest of them, and further starts. Each charge's lowest state was then solved again with a free spin and a search for lower electronic states. A charge counts only if it stays at the defect, and its periodic images are removed by this study's own solution of Komsa and Pasquarello's model for layered dielectrics. The single points are only of the charges that HSE06 holds. So small a cell can't show a shallow level. A layer's band edges are calculated apart, in the same functional on a k-mesh, and lined up by the potential at its inner atoms. They are the bulk material's, and lack a thin layer's confinement, though a monolayer's are those of the lone sheet. A crystal's have r²SCAN's shift from spin–orbit coupling, which nothing else has, and a glass's lie in the tails of its bands. No energy has vibrations or temperature.", "known_errors": "Against 10 measured activation energies of H₂'s reaction with dangling bonds and of the H's loss, with zero-point terms, HSE06 was 0.35 eV off on average (16% of their size). That missed our marks, but beat predicting no change between like cases. The others' mean misses were: HISS 0.36 eV (17%), r²SCAN 0.39 eV (18%). At the Si and Ge of a channel, its barriers counted from H₂ in the gas were on average 0.33 eV too low (21%), and its energies to free an H atom 0.48 eV too high (18%). Some of the measured barriers count from H₂ dissolved in the oxide, which could move that first error by 0.1 eV (6%) either way. Those are all in Si, SiGe, SiC or SiO₂, and no other material's, passivant's or step's energy was checked. r²SCAN's anharmonic X–H stretches were on average 2.6% from 12 measured ones, some of them on free surfaces. That failed our check, as it did no better between like cases than predicting no change. Against 10 measured levels of dangling bonds at Si and SiC under SiO₂, HSE06 was 0.58 eV off on average (28% of the gap). That failed our check, as it did no better between like cases than predicting no change. On Si its +1/0 levels were on average 0.31 eV too low (28%), and its 0/−1 levels 0.13 eV too high (12%). On SiC those of a C adatom over a second-layer C, which may not be the measured centre, were 2.01 eV too high (62%). Against 46 measured levels of main-group defects in bulk crystals, placed in the middle of such stacks' channels, HSE06 gave a value for 43, and was 0.13 eV off on average (7% of the gap). That missed our marks, but beat predicting no change between like cases. Against 24 measured levels of transition metals placed likewise, HSE06 was 0.18 eV off on average (13% of the gap). That passed our check. Against 9 measured levels in insulators, which are less surely assigned, HSE06 gave a value for 7, and was 0.54 eV off on average (8% of the insulator's calculated gap), mostly too low. That missed our marks, but beat predicting no change between like cases. Against 36 measured valence offsets at insulators, HSE06 was 0.73 eV off on average (36% of their size), mostly too low. That missed our marks, but beat predicting no change between like cases. HSE06's isotropic hyperfine couplings were a median of 22% from 9 measured ones. That missed our marks, but beat predicting no change between like cases. This stack's HSE06 barrier for holes from β-Ga₂O₃ into amorphous Al₂O₃, as a mean over its interfaces, is 0.77 eV (14% of the latter layer's calculated gap) under the median of 3 laboratories' measurements, which span 0.8 eV. A 4×4 k-mesh moved r²SCAN's formation energies of seven defects by up to 0.03 eV (about 1%) in a stack on Si that is 12 Å wide, and a Si vacancy's by 0.18 eV (about 5%) in one of 11 Å. The search for forms had one round unless the method says two, and it can miss a lower one, above all in a glass. After one round, a harder search put some charge over 0.1 eV lower in r²SCAN in 18 of 70 random defects, by 0.55 eV on average (19% of those formation energies) and up to 1.3. After two, a third round did so in 8 of 50 others, by 0.47 eV on average (23% of those formation energies) and up to 1.0. A state with fewer than two unpaired electrons had our DFT code's light search for lower electronic states, and its standard one lowered none of 180 such states. In 139 defects, VASP's r²SCAN levels on the same structures differed by 0.02 eV on average (0.8% of the first layer's HSE06 gap). In 73 cases drawn at random, a wider search from another seed found a passivated form over 0.1 eV lower in r²SCAN for 21, by up to 3.44 eV (74% of its binding energy). In 69 cases, VASP's r²SCAN binding energy on the same structures differed by 0.03 eV on average (0.5%).", "notes": ["The lone interstitial: In HSE06's charge +1 it brings the new bond O105–H271.", "In HSE06 the valence band of amorphous Al₂O₃ reaches into the gap of β-Ga₂O₃, to 0.69 eV, so a level or a Fermi level under that lies in that band.", "Bare: None of the other charges that were tried gave HSE06 a deep level in that range. This cell can't show a shallow level.", "With the passivant: In charge +2 it lies 0.6 Å into the β-Ga₂O₃ from interface 1, β-Ga₂O₃(-201) under amorphous Al₂O₃.", "With the passivant: In charge +1 it lies 3.4 Å into the β-Ga₂O₃ from interface 1, β-Ga₂O₃(-201) under amorphous Al₂O₃.", "With the passivant: In charge 0 it lies 3.5 Å into the β-Ga₂O₃ from interface 1, β-Ga₂O₃(-201) under amorphous Al₂O₃.", "With the passivant: At a level outside the gap of β-Ga₂O₃, one of the two charges would in time give its carrier to those bands. It stays at the defect here, since this thin cell's gap is wider or its own atoms hold it."], "conventions": "Edges, levels and orbitals count from each functional's own valence edge of β-Ga₂O₃, where that layer comes nearest to the bare defect, though a lone interstitial inside that layer counts from the edge at its own place. A built-in field makes that edge vary with depth, which moves any energy that changes the charge. A binding energy is what it takes to remove the passivant, and a reaction energy is negative where passivation gives energy off. An energy at an edge or at mid-gap has the Fermi level there in β-Ga₂O₃, and each defect in its lowest held charge. Atoms keep their numbers in the clean stack, added ones follow those, and z runs across the layers. Each near atom is at its periodic image nearest the defect, so a bond may cross the cell's edge. An IAO charge is an atom's charge in our DFT code's intrinsic atomic orbitals.", "band_edges_eV": {"HSE06": {"β-Ga₂O₃": {"valence": 0.0, "conduction": 4.19}, "amorphous Al₂O₃": {"valence": 0.69, "conduction": 6.12}}, "HISS": {"β-Ga₂O₃": {"valence": 0.0, "conduction": 5.35}, "amorphous Al₂O₃": {"valence": 0.75, "conduction": 7.26}}, "TASK": {"β-Ga₂O₃": {"valence": 0.0, "conduction": 4.22}, "amorphous Al₂O₃": {"valence": 0.74, "conduction": 6.86}}, "r²SCAN": {"β-Ga₂O₃": {"valence": 0.0, "conduction": 3.02}, "amorphous Al₂O₃": {"valence": 0.68, "conduction": 5.05}}, "G₀W₀ from HSE06, in the bulk crystal, on HSE06's scale, with no like correction to the defect's levels": {"known_error": "G₀W₀'s edges aren't shown to be better than the hybrids'. It has no vertex terms or vibrations, its gap of Si is 1.41 eV, or 26% over the 1.12 measured at room temperature, and a start from r²SCAN made seven crystals' gaps 6 to 15% narrower.", "β-Ga₂O₃": {"valence": -1.09, "conduction": 4.38}}}, "binding_energy_eV": {"against a free H atom": {"with both in charge +1": {"HSE06": 0.51, "HISS": 0.44, "r²SCAN": 0.6}, "at the valence edge": {"HSE06": 5.2, "HISS": 5.91, "r²SCAN": 4.35}, "at mid-gap": {"HSE06": 3.11, "HISS": 3.23, "r²SCAN": 2.84}, "at the conduction edge": {"HSE06": 1.06, "HISS": 1.48}}, "against interstitial H, as found at one place 4.3 Å into the β-Ga₂O₃": {"at the valence edge, where HSE06 gives that the charge +1": {"HSE06": -0.1, "r²SCAN": -0.1}, "at mid-gap, where HSE06 gives that the charge +1": {"HSE06": -0.1, "r²SCAN": -0.1}, "at the conduction edge, where HSE06 gives that the charge +1": {"HSE06": -0.05, "r²SCAN": -0.1}}}, "effect on the gap of β-Ga₂O₃": {"bare, it has the charge +1 across the gap, as a fixed charge or an ionised donor; with the passivant, it has a deep level in the gap": ["HSE06", "HISS", "TASK"], "bare, it has the charge +1 across the gap, as a fixed charge or an ionised donor; with the passivant, it has the charge +2 across the gap, as a fixed charge or an ionised donor": ["r²SCAN"]}, "lowest_held_charges_as_the_Fermi_level_rises_through_that_gap": {"bare": {"HSE06": ["+1"], "HISS": ["+1"], "TASK": ["+1"], "r²SCAN": ["+1"]}, "passivated": {"HSE06": ["+2", "0"], "HISS": ["+2", "0"], "TASK": ["+2", "0"], "r²SCAN": ["+2"]}}, "charge_transition_levels_eV": {"bare": "No deep level was found.", "passivated": {"+2/+1, which are never the lowest together in HSE06": {"HSE06": 4.7, "HISS": 5.47, "TASK": 4.29, "r²SCAN": 3.75}, "+2/0": {"HSE06": 4.17, "HISS": 4.89, "TASK": 3.82, "r²SCAN": 3.29}, "+1/0, which are never the lowest together in HSE06": {"HSE06": 3.64, "HISS": 4.31, "TASK": 3.36, "r²SCAN": 2.83}}}, "agreement_of_the_functionals": {"spread_of_the_binding_energy_at_mid-gap": "0.39 eV, or 13% of HSE06's binding energy", "all_give_the_reaction_with_the_elements_one_sign": true}, "bare_at_mid-gap_in_HSE06": [{"charge": "+1", "net_spin_moment_mu_B": 0, "atoms": [{"atom": "Ge271", "bonds_angstrom": {"O101": 1.867, "O148": 1.876, "O109": 1.884, "O115": 1.914, "O130": 1.95, "O126": 1.996}, "iao_charge": 1.58}], "new_bonds_angstrom": {"O101–Ge271": 1.87, "O109–Ge271": 1.88, "O115–Ge271": 1.91, "O126–Ge271": 2.0, "O130–Ge271": 1.95, "O148–Ge271": 1.88}, "largest_move_of_a_host_atom_angstrom": {"within 5 Å": 0.11, "beyond": 0.04}, "included_correction_for_periodic_images_eV": 0.09}], "passivated_in_HSE06": [{"charge": "+2", "net_spin_moment_mu_B": 0, "atoms": [{"atom": "Ge271", "bonds_angstrom": {"O101": 1.86, "O109": 1.875, "O148": 1.896, "O115": 1.908, "O130": 1.953, "O126": 2.015}, "iao_charge": 1.58}, {"atom": "H272", "bonds_angstrom": {"O223": 0.972}, "iao_charge": 0.41}, {"atom": "Al169", "bonds_angstrom": {"O269": 1.778, "O239": 1.783, "O200": 1.808, "O243": 1.845}, "bond_angles_degrees": [90.2, 98.9, 101.8, 105.4, 111.7, 141.4], "iao_charge": 1.32, "iao_charge_in_the_clean_stack": 1.34}, {"atom": "O223", "bonds_angstrom": {"H272": 0.972, "Al180": 1.825, "Al182": 1.854}, "bond_angles_degrees": [110.1, 115.5, 115.9], "iao_charge": -0.74, "iao_charge_in_the_clean_stack": -0.89}, {"atom": "Al183", "bonds_angstrom": {"O234": 1.769, "O246": 1.786, "O202": 1.84, "O200": 1.874}, "bond_angles_degrees": [96.7, 100.3, 101.6, 104.4, 108.4, 139.1], "iao_charge": 1.34, "iao_charge_in_the_clean_stack": 1.3}, {"atom": "O243", "bonds_angstrom": {"Al189": 1.762, "Al169": 1.845, "Al176": 2.035}, "bond_angles_degrees": [115.0, 117.0, 124.7], "iao_charge": -0.87, "iao_charge_in_the_clean_stack": -0.89}], "new_bonds_angstrom": {"O101–Ge271": 1.86, "O109–Ge271": 1.88, "O115–Ge271": 1.91, "O126–Ge271": 2.02, "O130–Ge271": 1.95, "O148–Ge271": 1.9, "Al169–O243": 1.84}, "broken_bonds_angstrom": {"Al169–O223": 2.56, "Al183–O243": 2.53}, "largest_move_of_a_host_atom_angstrom": {"within 5 Å": 0.71, "beyond": 0.13}, "included_correction_for_periodic_images_eV": 0.26, "near_atoms_angstrom": {"O109": [0.42, -0.09, 0.24], "Ge271": [-1.11, -0.57, 1.21], "Ga43": [1.63, -1.22, -0.65], "Ga48": [1.12, 1.54, 1.14], "O115": [-2.23, 0.56, 0.16], "O130": [-0.71, 1.07, 2.2], "O101": [-1.65, -2.08, 0.28], "O114": [-0.11, 2.72, 0.15], "O77": [-0.99, -0.7, -2.51], "O148": [-0.13, -1.57, 2.49], "O76": [1.18, 1.42, -2.49], "Ga39": [0.02, 2.62, -1.74], "O66": [1.74, -2.5], "O105": [2.64, 2.1, 0.13], "Ga34": [0.57, -0.12, -3.56], "O126": [-2.78, -0.88, 2.3], "Ga42": [3.8, 0.9, -0.66], "Al180": [-0.75, 1.29, 3.98], "Ga50": [-3.32, -2.72, 1.19], "H272": [-0.73, -1.05, 4.54], "O223": [-1.35, -0.31, 4.64], "Al182": [-3.05, -0.81, 4.12], "O239": [0.4, 0.64, 6.83], "Al169": [-1.19, -0.08, 7.18], "O200": [-2.14, -1.6, 6.91], "O269": [-2.51, 1.1, 7.01], "O246": [-4.95, -1.3, 7.17], "Al183": [-3.46, -1.13, 8.15], "O243": [-1.2, -0.39, 9.0], "Al189": [0.18, -1.26, 9.67], "O202": [-3.48, -2.72, 9.07], "O234": [-3.75, 0.1, 9.39], "Al176": [-2.27, 0.68, 10.35]}}, {"charge": "+1", "net_spin_moment_mu_B": 1, "atoms": [{"atom": "Ge271", "bonds_angstrom": {"O126": 1.903, "O101": 1.915, "O148": 1.952, "O115": 2.031, "O130": 2.161}, "iao_charge": 1.25}, {"atom": "H272", "bonds_angstrom": {"O109": 0.997}, "iao_charge": 0.36}], "new_bonds_angstrom": {"O101–Ge271": 1.91, "O109–H272": 1.0, "O115–Ge271": 2.03, "O126–Ge271": 1.9, "O130–Ge271": 2.16, "O148–Ge271": 1.95}, "largest_move_of_a_host_atom_angstrom": {"within 5 Å": 0.55, "beyond": 0.04}, "hirshfeld_spins": {"Ge271": 0.4, "O148": 0.1, "O130": 0.09, "O101": 0.09}, "hyperfine_couplings_MHz": [{"atom": "Ge271", "isotope": "Ge-73", "isotropic": -1150.5, "principal_values": [-1171.0, -1140.5, -1139.9]}, {"atom": "O148", "isotope": "O-17", "isotropic": -154.9, "principal_values": [-184.1, -140.6, -140.0]}, {"atom": "O101", "isotope": "O-17", "isotropic": -108.5, "principal_values": [-138.8, -93.5, -93.1]}, {"atom": "O130", "isotope": "O-17", "isotropic": -100.9, "principal_values": [-130.8, -86.1, -86.0]}], "localised_orbitals": [{"eV": 2.81, "spin": "up", "filling": 1.0, "share_on_the_near_atoms": 0.87, "largest_shares": {"Ge271": 0.37, "O148": 0.1, "O130": 0.1, "O101": 0.1}}], "included_correction_for_periodic_images_eV": 0.08}, {"charge": "0", "net_spin_moment_mu_B": 0, "atoms": [{"atom": "Ge271", "bonds_angstrom": {"O101": 1.972, "O148": 2.033, "O126": 2.102}, "bond_angles_degrees": [83.8, 89.0, 102.1], "iao_charge": 0.94}, {"atom": "H272", "bonds_angstrom": {"O109": 0.997}, "iao_charge": 0.36}], "new_bonds_angstrom": {"O101–Ge271": 1.97, "O109–H272": 1.0, "O126–Ge271": 2.1, "O148–Ge271": 2.03}, "largest_move_of_a_host_atom_angstrom": {"within 5 Å": 0.71, "beyond": 0.07}, "localised_orbitals": [{"eV": 2.67, "spin": "both", "filling": 1.0, "share_on_the_near_atoms": 0.89, "largest_shares": {"Ge271": 0.38, "O148": 0.11, "O101": 0.11, "O115": 0.1}}], "included_correction_for_periodic_images_eV": 0.0}], "hydrogen's_vibrations_in_r²SCAN": {"charge": "+2", "stretches_with_only_that_bond's_atoms_moving_per_cm": [{"bond": "O223–H272", "length_angstrom": 0.977, "with_H": {"harmonic": 3553, "anharmonic_fundamental": 3346}, "with_D": {"harmonic": 2587, "anharmonic_fundamental": 2476}}], "harmonic_modes_of_its_H_with_all_other_atoms_held_per_cm": [682, 982, 3449], "their_zero_point_energy_eV": {"H": 0.317, "D": 0.224}}, "higher_forms_with_the_passivant": {"charge +2": {"HSE06": [{"eV_higher": 0.2, "net_spin_moment_mu_B": 0, "new_bonds_angstrom": {"O93–H272": 1.06, "O101–Ge271": 1.88, "O109–Ge271": 1.89, "O115–Ge271": 1.9, "O126–Ge271": 1.97, "O130–Ge271": 1.94, "O148–Ge271": 1.87}}], "r²SCAN": [{"eV_higher": 0.2, "net_spin_moment_mu_B": 0, "new_bonds_angstrom": {"O87–H272": 1.38, "O93–H272": 1.08, "O101–Ge271": 1.88, "O109–Ge271": 1.9, "O115–Ge271": 1.91, "O126–Ge271": 1.98, "O130–Ge271": 1.94, "O148–Ge271": 1.87}}, {"eV_higher": 0.53, "net_spin_moment_mu_B": 0, "new_bonds_angstrom": {"O101–Ge271": 1.86, "O109–Ge271": 2.11, "O109–H272": 0.98, "O115–Ge271": 1.91, "O126–Ge271": 1.9, "O130–Ge271": 1.93, "O148–Ge271": 1.85}}, {"eV_higher": 0.6, "net_spin_moment_mu_B": 0, "new_bonds_angstrom": {"O93–H272": 1.0, "O101–Ge271": 1.89, "O109–Ge271": 1.91, "O115–Ge271": 1.89, "O126–Ge271": 1.97, "O130–Ge271": 1.93, "O148–Ge271": 1.92}}, {"eV_higher": 0.85, "net_spin_moment_mu_B": 0, "new_bonds_angstrom": {"O101–Ge271": 1.87, "O109–Ge271": 1.89, "O115–Ge271": 1.91, "O126–Ge271": 2.0, "O130–Ge271": 1.95, "O132–H272": 0.98, "O148–Ge271": 1.88}}, {"eV_higher": 1.14, "net_spin_moment_mu_B": 0, "new_bonds_angstrom": {"O101–Ge271": 1.86, "O109–Ge271": 2.06, "O109–H272": 0.98, "O115–Ge271": 1.89, "O126–Ge271": 1.91, "O130–Ge271": 1.95, "O148–Ge271": 1.87}}]}, "charge +1": {"r²SCAN": [{"eV_higher": 0.42, "net_spin_moment_mu_B": 1, "new_bonds_angstrom": {"O101–Ge271": 1.93, "O109–Ge271": 1.92, "O115–Ge271": 1.86, "O126–Ge271": 2.28, "O130–Ge271": 2.14, "O148–H272": 1.02}}]}, "charge 0": {"HSE06": [{"eV_higher": 0.11, "net_spin_moment_mu_B": 0, "new_bonds_angstrom": {"O101–H272": 0.99, "O109–Ge271": 1.92, "O130–Ge271": 1.91, "O148–Ge271": 1.95, "Ge271–H272": 1.89}}], "r²SCAN": [{"eV_higher": 0.08, "net_spin_moment_mu_B": 0, "new_bonds_angstrom": {"O101–H272": 1.01, "O109–Ge271": 1.92, "O130–Ge271": 1.91, "O148–Ge271": 1.95, "Ge271–H272": 1.85}}, {"eV_higher": 0.15, "net_spin_moment_mu_B": 0, "new_bonds_angstrom": {"O101–Ge271": 1.93, "O109–H272": 1.02, "O126–Ge271": 1.93, "O148–Ge271": 1.95, "Ge271–H272": 1.84}}, {"eV_higher": 0.27, "net_spin_moment_mu_B": 0, "new_bonds_angstrom": {"O101–Ge271": 1.95, "O109–Ge271": 1.94, "O115–Ge271": 1.86, "O148–H272": 1.04, "Ge271–H272": 1.74}}, {"eV_higher": 0.58, "net_spin_moment_mu_B": 0, "new_bonds_angstrom": {"O101–Ge271": 2.11, "O109–Ge271": 2.07, "O115–Ge271": 1.94, "O148–H272": 1.0}}]}}, "run_times": ["r²SCAN relaxation in our DFT code, 23 runs (270 to 271 atoms): 60 to 564 s each on 16 vCPUs (AMD EPYC, AMD EPYC 9755, AMD EPYC 9R45, Intel Xeon, Intel Xeon 6975P-C).", "search of the defect's forms with the learned potential PET-MAD, 6 runs (270 to 271 atoms): 235 to 586 s each on 16 vCPUs (AMD EPYC, Intel Xeon).", "r²SCAN single point with a search for lower states in our DFT code, 3 runs (270 to 271 atoms): 108 to 288 s each on 16 vCPUs (AMD EPYC, Intel Xeon 6975P-C, Intel Xeon Platinum 8488C).", "r²SCAN rough single points on the proposed forms in our DFT code, 15 runs (270 to 271 atoms): 38 to 859 s each on 16 vCPUs (AMD EPYC, AMD EPYC 9755, Intel Xeon, Intel Xeon 6975P-C, Intel Xeon Platinum 8124M).", "r²SCAN relaxation in our DFT code, 34 runs (270 to 271 atoms): 10 to 22 s each on one H100.", "relaxations with a learned potential, and not DFT, 13 runs (270 to 271 atoms): 9 to 18 s each on one shared H100.", "r²SCAN single point with a search for lower states in our DFT code, 5 runs (270 to 271 atoms): 12 to 21 s each on one H100.", "HSE06 relaxation in our DFT code, 4 runs (270 to 271 atoms): 278 to 2,872 s each on 16 vCPUs (AMD EPYC, Intel Xeon, Intel Xeon 6975P-C).", "HSE06 single point with a search for lower states in our DFT code, 3 runs (270 to 271 atoms): 558 to 872 s each on 32 vCPUs (AMD EPYC, Intel Xeon).", "HSE06 relaxation in our DFT code, 7 runs (270 to 271 atoms): 15 to 35 s each on one H100.", "HSE06 single point with a search for lower states in our DFT code, 4 runs (270 to 271 atoms): 39 to 46 s each on one H100.", "HISS single point with a search for lower states in our DFT code, 4 runs (270 to 271 atoms): 54 to 72 s each on one H100.", "HISS single point with a search for lower states in our DFT code (270 atoms): 734 s on 32 vCPUs (AMD EPYC).", "TASK single point with a search for lower states in our DFT code, 4 runs (270 to 271 atoms): 12 to 16 s each on one H100.", "TASK single point with a search for lower states in our DFT code (270 atoms): 107 s on 16 vCPUs (AMD EPYC).", "r²SCAN displacements of hydrogen in our DFT code (271 atoms): 660 s on 16 vCPUs (Intel Xeon 6975P-C)."]}